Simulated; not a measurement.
{"formula": "Ba2V2Te2O11", "space_group": "P2_1/m", "property": "spin–orbit splittings at the band edges", "method": {"name": "r²SCAN with spin–orbit coupling", "program": "dft", "known_error": "In our tests on 11 semiconductors with no atom heavier than tellurium, r²SCAN's split-off energies were typically 5% under the measured ones (in Carrier and Wei, arXiv:cond-mat/0403409), while its gaps are usually too narrow, and its spin splittings have had only one test against measurement (Sakano et al., arXiv:1205.3005)."}, "notes": ["The bands, and so the gap, were made self-consistent with spin–orbit coupling, with no atom moved.", "The crystal has an inversion, which with time reversal keeps every level twofold, so no band's spins are split.", "Coordinates of k are in the reciprocal axes of the conventional cell.", "The remaining notes are on the crystal's structure and ground state.", "In our tests on thirteen oxides of pentavalent V, the gap in r²SCAN was from 13% narrower than the measured one to 30% wider, and more often wider."], "structure": {"cell": {"a": 7.525, "b": 7.684, "c": 9.629, "beta": 93.81}, "sites": [["Ba", "2e", 0.1313, 0.25, 0.3556], ["Ba", "2e", 0.8662, 0.25, 0.9275], ["V", "2e", 0.3887, 0.25, 0.0754], ["V", "2e", 0.6854, 0.25, 0.5131], ["Te", "4f", 0.289, 0.0359, 0.7382], ["O", "2e", 0.1959, 0.25, 0.6464], ["O", "2e", 0.3385, 0.25, 0.8896], ["O", "2e", 0.4846, 0.25, 0.4346], ["O", "2e", 0.6145, 0.25, 0.1175], ["O", "2e", 0.6787, 0.25, 0.6832], ["O", "4f", 0.082, 0.5195, 0.8195], ["O", "4f", 0.1949, 0.5676, 0.5507], ["O", "4f", 0.2957, 0.0751, 0.1422]], "relaxed_in": "r²SCAN", "starting_structure": "a measured one from the Crystallography Open Database"}, "values": {"r²SCAN_gap_without_the_coupling_eV": 3.55, "r²SCAN_gap_with_the_coupling_eV": 3.54, "valence_top_at": "zone-boundary point k = (0.5, 0, 0)", "conduction_bottom_at": "zone-boundary point k = (0.5, 0, −0.5)", "valence_spin_splitting_meV": 0, "valence_spin_splitting_coefficient_α_eV_Å": 0, "conduction_spin_splitting_meV": 0, "conduction_spin_splitting_coefficient_α_eV_Å": 0}, "ground_state": {"method": "r²SCAN", "program": "dft", "energy_above_hull_meV_per_atom": 2, "magnetic_order": "none"}, "notes_on_the_results": {"notes": ["Without the coupling, neither edge is a threefold level that lies clear of the other bands, so no split-off energy is given."]}, "run_times": {"this_property": ["r²SCAN+SOC single point with band energies (34 atoms, 3×3×3 k-mesh, with a search for the band edges over many further k-points): 48 s on 16 vCPUs (AMD EPYC)."]}}